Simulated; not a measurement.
{"formula": "Na3SbO4", "space_group": "P2/c", "property": "surface energy and band edges", "of": {"face": "(0 1 0)", "termination": "Na, with Na at 0.09 Å and 2 O at 0.43 Å beneath it as cut"}, "method": {"name": "r²SCAN on a slab, with HSE06 for the band edges that are marked so", "program": "dft", "known_error": "In our tests on ten faces, ionisation energies were on average 0.4 eV off in HSE06 and 0.8 in r²SCAN, and up to 1.1 and 1.7 too low (MgO), and seven faces' affinities 0.3 and 0.4 eV off on average, and up to 0.9 and 1.2; the surface energy is untested."}, "notes": ["The band edges are the crystal's own, and leave out the face's states in the gap.", "The cut breaks 27.1 Na–O (2.33 to 2.53 Å) bonds per nm², for the two new faces together.", "The slab is bare and stoichiometric. A learned potential (PET-OMat) chose its cut and starting positions, from which r²SCAN relaxed it, with its middle held. A reconstruction may have been missed.", "The values leave out spin–orbit coupling.", "The remaining notes are on the crystal's structure and ground state.", "The gap in r²SCAN is typically 20 to 30% too narrow, by our tests."], "values": {"surface_energy_J_per_m2": 0.71, "ionisation_energy_eV": 4.95, "electron_affinity_eV": 1.88, "ionisation_energy_hse06_eV": 5.79, "electron_affinity_hse06_eV": 1.63, "gap_at_face_eV": 2.68, "filled_surface_states_above_valence_top_eV": 0.39, "tensile_surface_stress_averaged_over_directions_N_per_m": 0.1, "outer_atoms_move_out_from_slab_middle_A": {"Na": -0.33}}, "structure": {"cell": {"a": 5.772, "b": 6.566, "c": 5.427, "beta": 109.46}, "sites": [["Na", "2e", 0, 0.1018, 0.25], ["Na", "2e", 0, 0.6249, 0.25], ["Na", "2f", 0.5, 0.8851, 0.25], ["Sb", "2f", 0.5, 0.3684, 0.25], ["O", "4g", 0.2723, 0.1667, 0.0409], ["O", "4g", 0.3036, 0.4032, 0.5009]], "relaxed_in": "r²SCAN", "starting_structure": "a measured one from the Crystallography Open Database", "slab": {"atoms": 48, "thickness_A": 19.7, "surface_cell": {"a": 5.43, "b": 5.77, "gamma": 109.5}}}, "ground_state": {"method": "r²SCAN", "program": "dft", "energy_above_hull_meV_per_atom": 0, "magnetic_order": "none"}, "run_times": {"this_property": ["The learned potential PET-OMat, first guess at the structure, which DFT may not use (16 atoms): 12 s on 4 vCPUs (Intel Xeon).", "The learned potential PET-OMat, screening and relaxations of candidate slabs, 3 runs (at most 128 atoms): from 1.7 min (1 face) to 13 min (14 faces) on 16 vCPUs (AMD EPYC), summing to 17 min.", "r²SCAN relaxation in a fixed cell, 3 runs (cell with vacuum): from 14 s (32 atoms, 9 k-points, 4 steps) to 56 s (48 atoms, 6 k-points, 5 steps) on 4 vCPUs (Intel Xeon 6975P-C), summing to 1.8 min.", "r²SCAN relaxation in a fixed cell, 3 runs (cell with vacuum): from 12 s (48 atoms, 9 k-points, 2 steps) to 38 s (80 atoms, 9 k-points, 4 steps) on 16 vCPUs (AMD EPYC), summing to 82 s.", "r²SCAN single point, 8 runs: from 10 s (16 atoms, 4×4×4 k-mesh) to 2.3 min (48 atoms, 16 k-points, cell with vacuum) on 4 vCPUs, summing to 4.7 min.", "r²SCAN single point, 4 runs (cell with vacuum): from 12 s (48 atoms, 6 k-points) to 53 s (80 atoms, 16 k-points) on 16 vCPUs (AMD EPYC), summing to 1.9 min.", "r²SCAN single point with band energies, 3 runs (cell with vacuum): from 36 s (48 atoms, 16 k-points, bands at 38 k-points) to 65 s (80 atoms, 12 k-points, bands at 29 k-points) on 16 vCPUs (AMD EPYC), summing to 2.8 min.", "r²SCAN single point with band energies, 2 runs (16 atoms, bands at 1 k-point): 7 s (36 k-points) and 7 s (40 k-points) on 4 vCPUs (AMD EPYC).", "HSE06 single point, 4 runs: from 11 s (16 atoms, 36 k-points) to 67 s (48 atoms, 6 k-points, cell with vacuum) on 16 vCPUs (AMD EPYC), summing to 2.4 min.", "Together these used 7.1 vCPU-hours.", "These runs were for 3 cuts of its faces together."]}}